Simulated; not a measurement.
{"formula": "ZrOS", "space_group": "P2_13", "property": "point defect", "of": {"defect": "Al on Zr's site"}, "method": {"name": "DD-RSH-CAM supercell at one k-point, with the atoms held where r²SCAN left them after a search in PBEsol, and corrected for its size", "program": "VASP 6.6.1, with our DFT code for the band gap and the permittivities, and pydefect 0.10.1 for the correction", "known_error": "Four deep acceptors' levels were 0.4 to 1.2 eV deeper than measured."}, "notes": ["Charges from +1 to −1 were calculated, in a supercell of 48 atoms whose images lie 9.9 Å apart. There, at one mean-value k-point, away from Γ, VASP relaxed nine defect structures with PBEsol, and then, with r²SCAN, the best at each charge that the defect held. A relaxation stops, often at its first step in the second functional, once it is predicted to gain under 4 meV more in the first or 8 meV in the second, and that gain is counted. One that runs out of steps may have up to 50 meV left. The size correction (after Kumagai and Oba) uses a static permittivity of 16.9.", "VASP then ran DD-RSH-CAM on three of the defect's structures and on the perfect cell, with the atoms held. Those are the states that were stable in r²SCAN or might become so, and the hybrid hasn't tested any other charge. The valence-band top is the perfect cell's highest level, moved by r²SCAN's step from its k-point to the true top, and the gap of 3.8 eV is DD-RSH-CAM's by our DFT code. DD-RSH-CAM's share of exact exchange falls from 100% at short range to 14% at long range, which is the inverse of the crystal's electronic permittivity, and is half way between at 0.3 Å. Where a band edge is made of d levels whose shell isn't full, DD-RSH-CAM's gap can be far too wide: by 1 to 3 eV in the monoxides from MnO to NiO (Liu et al., 2020, J. Phys.: Condens. Matter 32, 015502). In our tests it is 0.7 eV too wide in TiO₂, whose shell is empty, and in LiCoO₂, whose cobalt has no moment, it is 6.5 eV where HSE06 gives 4.2.", "Only the nearest neighbours are listed, so longer bonds may be left out.", "The remaining notes are on the crystal's structure and ground state.", "The gap in r²SCAN is typically 20 to 30% too narrow, by our tests."], "values": {"host_band_gap_eV": 3.84, "stable_charges": [0, -1], "further_charges_may_be_stable": true, "transition_levels": [{"charges": "0/-1", "above_valence_band_eV": 0.65, "below_conduction_band_eV": 3.19}]}, "structure": {"cell": {"a": 5.723}, "sites": [["Zr", "4a", 0.3213, 0.3213, 0.3213], ["O", "4a", 0.905, 0.905, 0.905], ["S", "4a", 0.5821, 0.5821, 0.5821]], "relaxed_in": "r²SCAN", "starting_structure": "a measured one from the Crystallography Open Database"}, "ground_state": {"method": "r²SCAN", "program": "our DFT code", "energy_above_hull_meV_per_atom": 0, "magnetic_order": "none"}, "notes_on_the_results": {"notes": ["As the Fermi level rises through the gap, the defect's charge goes from 0 to −1. (0/−1) lies 0.65 eV above the valence-band top and 3.19 eV below the conduction-band bottom. No positive state was found to be stable in the gap (but no starting structure put a second hole into the first one's distortion).", "Counting from the valence-band top, the study from r²SCAN's energies, in HSE06's gap of 3.5 eV, has (0/−1) at 0.74 eV. That puts (0/−1) 2.80 eV below HSE06's conduction-band bottom. That study's energy at a charge of 0 isn't plain r²SCAN's, whose self-interaction tends to spread a carrier. The trapped hole's energy is taken from its orbital, as calculated in the same structure without that carrier.", "At a charge of −1, it has 3 O at 1.86 Å and 1 S at 2.36 Å, where Zr had 3 O at 2.09 Å and 4 S at 2.59 to 2.74 Å (of which 3 S are now 3.05 Å away), and lies 0.4 Å off the site. At a charge of 0, with one unpaired electron and 63% of the atoms' spin on one S, it has 3 O at 1.92 Å and 3 S at 2.57 Å, where Zr had 3 O at 2.09 Å and 4 S at 2.59 to 2.74 Å (of which 1 S is now 3.02 Å away).", "With self-interaction taken out, the study in r²SCAN traps a hole 0.74 eV from the valence-band top, at a charge of 0. Methods can differ by half an eV or more on such a carrier, even on one structure.", "The remaining notes are on the crystal's structure and ground state.", "An estimate puts this formula's other structure higher. It rests on a stored DFT result in our DFT code's r²SCAN+rVV10, shifted by a fit to the scale of our DFT code's r²SCAN. Only the shift depends on a structure that a learned potential relaxed."]}, "run_times": {"this_property": ["Our DFT code, r²SCAN DFPT permittivity and Born charges with their ground state (12 atoms, 54 k-points, further k-points of its own for the field's response): 19 s on 4 vCPUs (AMD EPYC).", "Our DFT code, RPA@r²SCAN dielectric matrix at one q-point with its ground state (12 atoms, 4 k-points, 782 empty bands, 150 eV screening cutoff): 12 s on 16 vCPUs (AMD EPYC).", "Our DFT code, DD-RSH-CAM single point (12 atoms, 54 k-points): 26 s on 16 vCPUs (AMD EPYC).", "Our DFT code, DD-RSH-CAM's screened stand-in single point with band energies (12 atoms, 54 k-points, bands at 3 k-points): 52 s on 16 vCPUs (AMD EPYC).", "Our DFT code, r²SCAN single point (12 atoms, 54 k-points): 7 s on 4 vCPUs (AMD EPYC).", "Our DFT code, HSE06 single point with band energies (12 atoms, 54 k-points, bands at 3 k-points): 35 s on 16 vCPUs (AMD EPYC).", "Our DFT code, r²SCAN single point with band energies (12 atoms, 5×5×5 k-mesh, bands at 4 k-points): 8 s on 4 vCPUs (AMD EPYC).", "Our DFT code, r²SCAN DFPT Γ-point phonons, permittivity and Born charges with their ground state (12 atoms, 54 k-points, further k-points of its own for the field's response): 15 s on 16 vCPUs (AMD EPYC).", "pydefect, finite-size charge corrections, 14 runs: 2 to 3 s each on 4 vCPUs (Intel Xeon), summing to 32 s.", "Its runs, timed or not, include those on the perfect crystal, and the semilocal search for the defect's structures."]}}